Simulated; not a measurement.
{"series": "A vacancy of O (4-fold in the interior), in a stack of monoclinic HfO₂(001) between TaN(001) electrodes, by its depth", "what_changes": "its depth", "about": "These values are gathered from the members' own records, and the series may have further members that aren't given here. A pair of members is compared in the methods that have both. The methods disagree on it if two put it in opposite orders, each by more than any stated margin, and it's otherwise too close to tell if one is within that margin. Signs are counted likewise. A percentage is null where the mean size is within the margin. Agreement between methods doesn't show that they're right.", "quantities": [{"quantity": "the formation energy at the electrode's Fermi level, with atoms from their elements, in eV", "methods_and_checks": ["Plane-wave PAW DFT, with waves that fade out about a cutoff of 510 eV and end at 561, a shifted 2×2×1 k-mesh and 0.2 eV of Gaussian smearing, extrapolated to none. The meta-GGA r²SCAN relaxed all the atoms, and so did the screened hybrid HSE06 for a defect that was put over 3.5 Å into the oxide. The other values, with the meta-GGA LAK's and the GGA PBEsol's, are single points on r²SCAN's structures. Each functional's last run had a search for lower electronic states, and a free spin unless a note says otherwise. A hybrid gives the oxide the widest gap of these, and is the least suited to the metal. Against 10 measured barriers for electrons, in stacks with stoichiometric interfaces, HSE06 was 1.34 eV off on average (42% of their size), mostly too low. That failed our check, as it did no better between like cases than predicting no change. Against 8 measured barriers for electrons, in stacks with oxidised interfaces, HSE06 was 0.80 eV off on average (25% of their size), mostly too low. That failed our check, as it did no better between like cases than predicting no change. A defect's shift of the barrier had the measured sign in 9 of 9 cases in HSE06, as a median over sites, though 7 of those medians were under 0.1 eV. No formation energy or size of a shift was checked. The cell is neutral, so any charge on the defect comes from the electrodes, whose Fermi level sets it. Every value is for this cell's 7.5 × 10¹³ defects per cm², with no correction to a lone defect. Inside the oxide that density favours smaller charges, lowers a positive defect's levels and raises a negative one's. No value has vibrations or temperature. The electrode has drawn O outwards, so that the oxide's outer layers are rebuilt and have O vacancies of their own. "], "members": [{"member": "2.0 Å from the electrode's outer plane at interface 1, where O132 had two Hf and one Ta", "note": "In r²SCAN N121 has left its own site and taken the O's, so the values include that move, and the vacancy is no longer at the place given. The clean oxide has filled states of its own in its gap, 0.5 eV under the Fermi level in r²SCAN.", "HSE06": 4.77, "LAK": 4.86, "r²SCAN": 4.99, "PBEsol": 4.9}, {"member": "1.9 Å from the electrode's outer plane at interface 2, where O308 had two Hf and one Ta", "note": "In r²SCAN N7 has left its site, in the electrode's outer plane at interface 2, for a place 1.8 Å away and 1.5 Å from the electrode's outer plane at interface 2. So the values are of the defect together with that rearrangement. The clean oxide has filled states of its own in its gap, 0.5 eV under the Fermi level in r²SCAN.", "HSE06": 4.32, "LAK": 3.96, "r²SCAN": 4.62, "PBEsol": 5.0}], "agreement": {"margin": 0.05, "all methods": {"on_each_member's_sign": {"agree": 2, "disagree": 0}, "on_each_pair's_order": {"agree": 0, "disagree": 1}}, "LAK against HSE06": {"on_each_member's_sign": {"agree": 2, "disagree": 0}, "on_each_pair's_order": {"agree": 1, "disagree": 0}, "mean_difference": -0.135, "mean_absolute_difference_as_percent_of_the_mean_size": 5.0, "mean_absolute_difference_in_changes_between_members_as_percent_of_their_mean_size": 100.0}, "r²SCAN against HSE06": {"on_each_member's_sign": {"agree": 2, "disagree": 0}, "on_each_pair's_order": {"agree": 1, "disagree": 0}, "mean_difference": 0.26, "mean_absolute_difference_as_percent_of_the_mean_size": 5.7, "mean_absolute_difference_in_changes_between_members_as_percent_of_their_mean_size": 17.8}, "PBEsol against HSE06": {"on_each_member's_sign": {"agree": 2, "disagree": 0}, "on_each_pair's_order": {"agree": 0, "disagree": 1}, "mean_difference": 0.405, "mean_absolute_difference_as_percent_of_the_mean_size": 8.9, "mean_absolute_difference_in_changes_between_members_as_percent_of_their_mean_size": 122.2}}}, {"quantity": "the shift of the electron barrier at the nearer interface, in eV", "methods_and_checks": ["Plane-wave PAW DFT, with waves that fade out about a cutoff of 510 eV and end at 561, a shifted 2×2×1 k-mesh and 0.2 eV of Gaussian smearing, extrapolated to none. The meta-GGA r²SCAN relaxed all the atoms, and so did the screened hybrid HSE06 for a defect that was put over 3.5 Å into the oxide. The other values, with the meta-GGA LAK's and the GGA PBEsol's, are single points on r²SCAN's structures. Each functional's last run had a search for lower electronic states, and a free spin unless a note says otherwise. A hybrid gives the oxide the widest gap of these, and is the least suited to the metal. Against 10 measured barriers for electrons, in stacks with stoichiometric interfaces, HSE06 was 1.34 eV off on average (42% of their size), mostly too low. That failed our check, as it did no better between like cases than predicting no change. Against 8 measured barriers for electrons, in stacks with oxidised interfaces, HSE06 was 0.80 eV off on average (25% of their size), mostly too low. That failed our check, as it did no better between like cases than predicting no change. A defect's shift of the barrier had the measured sign in 9 of 9 cases in HSE06, as a median over sites, though 7 of those medians were under 0.1 eV. No formation energy or size of a shift was checked. The cell is neutral, so any charge on the defect comes from the electrodes, whose Fermi level sets it. Every value is for this cell's 7.5 × 10¹³ defects per cm², with no correction to a lone defect. Inside the oxide that density favours smaller charges, lowers a positive defect's levels and raises a negative one's. No value has vibrations or temperature. The electrode has drawn O outwards, so that the oxide's outer layers are rebuilt and have O vacancies of their own. "], "members": [{"member": "2.0 Å from the electrode's outer plane at interface 1, where O132 had two Hf and one Ta", "note": "In r²SCAN N121 has left its own site and taken the O's, so the values include that move, and the vacancy is no longer at the place given. The clean oxide has filled states of its own in its gap, 0.5 eV under the Fermi level in r²SCAN.", "HSE06": 0.06, "LAK": 0.06, "r²SCAN": 0.06, "PBEsol": 0.05}, {"member": "1.9 Å from the electrode's outer plane at interface 2, where O308 had two Hf and one Ta", "note": "In r²SCAN N7 has left its site, in the electrode's outer plane at interface 2, for a place 1.8 Å away and 1.5 Å from the electrode's outer plane at interface 2. So the values are of the defect together with that rearrangement. The clean oxide has filled states of its own in its gap, 0.5 eV under the Fermi level in r²SCAN.", "HSE06": -0.08, "LAK": -0.06, "r²SCAN": -0.06, "PBEsol": -0.05}], "agreement": {"margin": 0.02, "all methods": {"on_each_member's_sign": {"agree": 2, "disagree": 0}, "on_each_pair's_order": {"agree": 1, "disagree": 0}}, "LAK against HSE06": {"on_each_member's_sign": {"agree": 2, "disagree": 0}, "on_each_pair's_order": {"agree": 1, "disagree": 0}, "mean_difference": 0.01, "mean_absolute_difference_as_percent_of_the_mean_size": 14.3, "mean_absolute_difference_in_changes_between_members_as_percent_of_their_mean_size": 14.3}, "r²SCAN against HSE06": {"on_each_member's_sign": {"agree": 2, "disagree": 0}, "on_each_pair's_order": {"agree": 1, "disagree": 0}, "mean_difference": 0.01, "mean_absolute_difference_as_percent_of_the_mean_size": 14.3, "mean_absolute_difference_in_changes_between_members_as_percent_of_their_mean_size": 14.3}, "PBEsol against HSE06": {"on_each_member's_sign": {"agree": 2, "disagree": 0}, "on_each_pair's_order": {"agree": 1, "disagree": 0}, "mean_difference": 0.01, "mean_absolute_difference_as_percent_of_the_mean_size": 28.6, "mean_absolute_difference_in_changes_between_members_as_percent_of_their_mean_size": 28.6}}}]}